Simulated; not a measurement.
{"formula": "Co3TeO8", "space_group": "R-3m", "property": "magnetic ground state among collinear orders", "method": {"name": "r²SCAN+U (U = 2.3 eV on Co)", "program": "dft", "known_error": "On oxides and halides with a U in our tests, it told rightly whether a magnet has a net moment or is an antiferromagnet in 158 of 184, missed measured ordered moments by 0.3 μB on average, and gave an order to 10 of 11 that really have none. Its competing phases and elements may have used any of our builds. Put on one zero, their energies agreed within 0.13 meV per atom in nine of ten, but about one magnetic run in fifty ended in another state."}, "notes": ["The moments are spins alone, and a site's is that within a sphere whose radius is about 0.4 of its atom's shortest bond.", "A label such as O1 counts that element's sites, in the structure's order.", "The values with spin–orbit coupling rest on a further run, with no atom moved and the spins started along c. All the others leave it out."], "caution": "Some of these results are doubtful; see the notes after them.", "structure": {"cell": {"a": 5.657, "c": 14.363}, "sites": [["Co", "9d", 0.5, 0, 0.5], ["Te", "3a", 0, 0, 0], ["O", "6c", 0, 0, 0.227], ["O", "18h", 0.1522, 0.8478, 0.0883]], "relaxed_in": "r²SCAN+U (U = 2.3 eV on Co)", "starting_structure": "a calculated one from the Alexandria database"}, "values": {"magnetic_order": "ferromagnetic", "kind_of_order_is_decided_in_this_method": true, "net_moment_μB_per_formula_unit": 1.0, "magnetisation_T": 0.088, "site_moments_μB": {"Co": 0.17, "O1": 0.2}, "spin_polarisation_at_fermi_level_percent": -100, "whole_band_gap_of_the_insulating_spin_eV": 2.59, "with_spin_orbit": {"sizes_of_spin_moments_μB": {"Co": 0.18, "O": {"from": 0.0, "to": 0.2}}, "net_spin_moment_μB_per_formula_unit": 1.0}, "without_it_on_the_same_k_points": {"sizes_of_spin_moments_μB": {"Co": 0.17, "O": {"from": 0.0, "to": 0.2}}, "net_spin_moment_μB_per_formula_unit": 1.0}, "list_of_orders": [{"order": "parallel spins", "energy_meV_per_magnetic_atom": 0}, {"order": "no moments", "energy_meV_per_magnetic_atom": 85}, {"order": "spins opposed in all of the Co–Co pairs at 2.83 Å, none at 4.90 Å and none at 5.06 Å (2.6 μB on only 2/3 of the Co)", "energy_meV_per_magnetic_atom": 532}, {"order": "spins opposed in 2/3 of the Co–Co pairs at 2.83 Å, 2/3 at 4.90 Å and 2/3 at 5.06 Å (2.7 μB on Co)", "energy_meV_per_magnetic_atom": 843}]}, "ground_state": {"method": "r²SCAN+U", "program": "dft", "energy_above_hull_meV_per_atom": 140}, "notes_on_the_results": {"notes": ["By their coarse meshes of k-points, the list's energies can be several meV off.", "The polarisation is averaged over about 0.1 eV, and is negative since it favours the minority spin.", "Another structure of this formula, one from the Materials Project in space group P6_3mc, lies 52 meV per atom below the crystal.", "This is the lowest state found from 14 collinear starts. The list's distances and energies, per Co, are from rougher runs with fewer k-points, on the structure relaxed from parallel spins. The list leaves out further states, from +845 up.", "A run that starts from free atoms' orbitals, with high parallel spins, ends instead in a metal with moments of 2.8 μB. That lies 248 meV per atom above the lowest state that a search of the orbitals finds, with both on a starting guess that a learned potential had relaxed and DFT hadn't.", "It is a half-metal, with its gap in the majority spin.", "The crystal comes out as a metal with its U, which suits insulators: a U favours moments, and an order of charges or orbitals that would open a gap can be missed."]}}